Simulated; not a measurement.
{"subject": "Diffusion of one Sn adatom at a B step (with a triangular microfacet) of Re(0001)", "series": ["Adatoms at a B step (with a triangular microfacet) of Re(0001), in which the adatom changes", "Sn adatoms at a B step (with a triangular microfacet) of metals' close-packed faces, in which the substrate's metal changes"], "substrate": "The cell has Re₁₀₈ and one adatom, in 8.25 × 19.58 Å at 90°, and is 25.1 Å high. It was cut from the hcp crystal (a = 2.752 Å in r²SCAN+rVV10, and r²SCAN+rVV10's c/a of 1.618), with close-packed rows along x, and its lowest 54 atoms are held. The slab is the vicinal (1 0 -1 8) face, whose straight steps have no kinks and lie only four or five rows apart. The clean slab was relaxed in each semilocal method, also from one random shake, which found nothing lower by over 0.02 eV. No other reconstruction was tried, whatever the real face does.", "method": {"r²SCAN+rVV10": "Plane-wave PAW in the DFT code, with a cutoff of 450 eV (the middle of a smooth one), 4 × 2 k-points shifted off Γ, Gaussian smearing of 0.15 eV extrapolated to zero, and a dipole correction. Sites and saddles were run without spin, unless a test of each found a lower magnetic state. Each site and saddle is converged to 0.03 eV/Å on DFT's own forces, and each saddle's DFT curvature along its path is negative or nearly zero, unless a doubt says otherwise. Forces had an SCF tolerance of 1e-6 eV an atom, which is looser than the default. Each energy had the default, and the program's search for lower electronic states.", "PBEsol": "Converged in the same way at its own lattice constant (-0.0%), with a cutoff of 420 eV. Its points began at r²SCAN+rVV10's, and it had no search of its own for other sites or paths.", "RPBE": "Converged in the same way at its own lattice constant (+1.2%), with a cutoff of 420 eV. Its points began at r²SCAN+rVV10's, and it had no search of its own for other sites or paths.", "search": "The learned potential PET-MAD-S v1.6.0, corrected to this case's 41 r²SCAN+rVV10 points, proposed the structures. From 17 unlike places it found 4 sites and traced 3 paths between sites, and 2 exchanges with one surface atom, of which DFT followed the lowest if it came within about 0.6 eV of the hops. Every energy here is DFT's, but which sites a saddle joins, and the stability of each point in other directions, rest on that corrected potential. An exchange that DFT didn't follow can still end far below the adatom's lowest site.", "left_out": "The energies have no zero-point or thermal part, and no spin–orbit coupling. The cell is neutral, and the surface has no defects but those named."}, "known_errors": ["Against 5 measured barriers along steps, r²SCAN+rVV10's median error is 35% (0.27 eV), and against 10 measured Ehrlich–Schwoebel barriers it is 0.15 eV (120% of their mean size), with 0.68 eV the worst. PBEsol's are 39% and 136%, and RPBE's 30% and 98%. Always guessing the median measured value would err by 18% and 0.05 eV (44%), so both miss our marks. It was noticed afterwards that one measured descent probably counts from a trap at the step's brink. Counted so, r²SCAN+rVV10's median error falls to 0.10 eV (85%), which still misses. Real steps have kinks, at which descent can be easier. On flat faces, mostly of metals, r²SCAN+rVV10's barriers have a median error of 26% against 87 measurements, which misses our mark of 20%.", "Against 26 measured adsorption energies of metal atoms, nearly all on metals, r²SCAN+rVV10's median error is 26% (0.53 eV; always guessing the measured median gives 15%), and it binds too strongly in 21. That misses our mark of 10%.", "A harder search from other starts, begun on another potential, was made for 7 random cases of this sort (1 slower one had not ended, and may do worse). It changed none of 27 barriers by over 0.03 eV, and 1 more had a value in only one of the searches. Rearranged structures are only met by chance, and it met one over 0.1 eV below the usual search's lowest in none of those cases.", "In 4 random cases at steps, one more layer with a finer k-mesh and more vacuum changed barriers by a mean of 0.02 eV (4% of their mean size) and at most 0.05 eV, and adsorption energies by a mean of 0.01 eV (1% or less of their mean size) and at most 0.01 eV. It changed one case's Ehrlich–Schwoebel barriers by more, from +0.09 to -0.06 eV by a hop, and from -0.07 to -0.16 by exchange. Wider terraces weren't tried. "], "meanings": "An adsorption energy is from the clean slab and the free atom, and is negative where the atom binds. The terrace's hop runs along the step, between the first and second rows behind the edge's own. A barrier for descending counts from the lowest site at the brink, or from the terrace's if the brink has none. An Ehrlich–Schwoebel barrier is the descent's saddle less that of the terrace's hop. In an exchange the adatom takes the place of an atom of the edge, and pushes it out to the step's foot. Exchange on the terrace and along the foot isn't covered, though on some (100) faces it is the terrace's easier move.", "energies_eV": {"barrier for hopping on the terrace": {"r²SCAN+rVV10": 0.186, "PBEsol": 0.152, "RPBE": 0.163}, "barrier for hopping along the step's foot": {"r²SCAN+rVV10": 0.313, "PBEsol": 0.305, "RPBE": 0.247}, "barrier for descending by a hop": {"r²SCAN+rVV10": 0.232, "PBEsol": 0.268, "RPBE": 0.199}, "Ehrlich–Schwoebel barrier, by a hop": {"r²SCAN+rVV10": 0.318, "PBEsol": 0.368, "RPBE": 0.264}, "energy at the step's foot, from the terrace": {"r²SCAN+rVV10": -0.63, "PBEsol": -0.661, "RPBE": -0.46}, "adsorption energy at the step's foot": {"r²SCAN+rVV10": -5.009, "PBEsol": -5.123, "RPBE": -4.076}}, "agreement_between_methods": ["The barrier for hopping along the step's foot spans 0.066 eV among these 3 methods, or 23% of their mean size.", "The adsorption energy at the step's foot spans 1.047 eV among these 3 methods, or 22% of their mean size.", "They agree on the sign of each energy that more than one of them gives."], "rates_per_second": {"about": "At 25, 100, 250 and 400 °C, for crossing one copy of that saddle from the site that its barrier counts from, by transition-state theory with no tunnelling or recrossing. Every method takes r²SCAN+rVV10's prefactors, which treat the adatom alone, on a held slab, as a quantum harmonic oscillator. The prefactors haven't been checked against measurements, and an error of 0.1 eV in a barrier changes a rate 49-fold at 25 °C and 5.6-fold at 400 °C.", "hopping on the terrace": {"prefactor": "1.6e12, 1.6e12, 1.6e12, 1.6e12 (from vibrations of 1.2, 2.2 and 4.4 THz at the site, and 1.7 and 4.3 THz across the saddle)", "note": "The barrier is under 3 kT from 400 °C in PBEsol and RPBE. The motion is then no longer by separate hops, and the rate is only a scale.", "r²SCAN+rVV10": "1.2e9, 5.0e9, 2.6e10, 6.6e10", "PBEsol": "4.4e9, 1.4e10, 5.6e10, 1.2e11", "RPBE": "2.9e9, 1.0e10, 4.4e10, 9.7e10", "fastest_over_slowest": "3.8, 2.9, 2.1, 1.8"}, "hopping along the step's foot": {"prefactor": "1.8e12, 1.8e12, 1.8e12, 1.8e12 (from vibrations of 2.3, 3.2 and 3.9 THz at the site, and 3.9 and 4.3 THz across the saddle)", "r²SCAN+rVV10": "9.0e6, 1.0e8, 1.7e9, 8.0e9", "PBEsol": "1.2e7, 1.3e8, 2.0e9, 9.1e9", "RPBE": "1.2e8, 8.1e8, 7.3e9, 2.5e10", "fastest_over_slowest": "13, 7.8, 4.3, 3.1"}, "descending by a hop": {"prefactor": "1.1e12, 1.1e12, 1.1e12, 1.1e12 (from vibrations of 1.5, 2.0 and 4.4 THz at the site, and 2.7 and 4.6 THz across the saddle)", "r²SCAN+rVV10": "1.3e8, 7.9e8, 6.3e9, 2.0e10", "PBEsol": "3.2e7, 2.6e8, 2.8e9, 1.1e10", "RPBE": "4.6e8, 2.2e9, 1.3e10, 3.5e10", "fastest_over_slowest": "15, 8.5, 4.6, 3.3"}}, "sites_and_saddles_in_r²SCAN+rVV10": {"terrace site": {"nearest_neighbours_A": "2 Re at 2.74, 1 Re at 2.93", "distance_beyond_the_edge's_row_A": -2.85, "height_over_the_edge's_row_A": 2.39, "most_displaced_atom_of_the_slab": "Re, by 0.11 Å", "adatom's_Bader_charge_e": 0.25, "adatom's_Hirshfeld_moment_muB": 0.0, "change_in_the_work_function_eV": -0.06, "atoms_around_the_adatom_A": "Sn 0.00 0.00 0.00; Re 1.44 1.07 -2.07; Re -1.44 1.07 -2.07; Re 0.00 -1.26 -2.65; Re 0.00 3.30 -1.72; Re 2.74 -1.22 -2.72; Re -2.74 -1.22 -2.72"}, "saddle on the terrace": {"energy_over_the_terrace_site_eV": 0.186, "nearest_neighbours_A": "1 Re at 2.74, 1 Re at 2.84, 1 Re at 2.85", "distance_beyond_the_edge's_row_A": -3.74, "height_over_the_edge's_row_A": 2.36, "most_displaced_atom_of_the_slab": "Re, by 0.09 Å", "adatom's_Bader_charge_e": 0.24, "adatom's_Hirshfeld_moment_muB": 0.0, "change_in_the_work_function_eV": -0.06, "adatom's_rough_share_of_the_motion_along_the_path": 0.94, "atoms_around_the_adatom_A": "Sn 0.00 0.00 0.00; Re 0.00 2.00 -1.86; Re 1.41 -0.40 -2.44; Re -1.42 -0.40 -2.44; Re 2.74 1.90 -1.89; Re -2.74 1.90 -1.89; Re 0.00 -2.67 -2.97"}, "site at the brink": {"energy_over_the_terrace_site_eV": 0.272, "nearest_neighbours_A": "2 Re at 2.74, 1 Re at 2.84", "distance_beyond_the_edge's_row_A": -0.51, "height_over_the_edge's_row_A": 2.3, "most_displaced_atom_of_the_slab": "Re, by 0.09 Å", "adatom's_Bader_charge_e": 0.19, "adatom's_Hirshfeld_moment_muB": 0.0, "change_in_the_work_function_eV": -0.01, "atoms_around_the_adatom_A": "Sn 0.00 0.00 0.00; Re 1.45 1.03 -2.09; Re -1.46 1.03 -2.08; Re 0.00 -1.29 -2.53; Re 2.74 -1.21 -2.60; Re -2.74 -1.21 -2.61"}, "saddle of the descent by a hop": {"energy_over_the_terrace_site_eV": 0.504, "nearest_neighbours_A": "2 Re at 2.68", "distance_beyond_the_edge's_row_A": 1.01, "height_over_the_edge's_row_A": 2.05, "most_displaced_atom_of_the_slab": "Re, by 0.11 Å", "adatom's_Bader_charge_e": 0.2, "adatom's_Hirshfeld_moment_muB": 0.0, "change_in_the_work_function_eV": -0.02, "adatom's_rough_share_of_the_motion_along_the_path": 0.98, "atoms_around_the_adatom_A": "Sn 0.00 0.00 0.00; Re -1.47 -0.53 -2.18; Re 1.47 -0.53 -2.18; Re 0.00 -2.72 -2.67; Re 0.00 0.85 -3.87; Re -4.13 -0.49 -2.21; Re -2.75 -2.77 -2.71; Re 2.75 -2.77 -2.71"}, "site at the step's foot": {"energy_over_the_terrace_site_eV": -0.63, "nearest_neighbours_A": "2 Re at 2.86, 1 Re at 2.87, 2 Re at 2.88", "distance_beyond_the_edge's_row_A": 2.52, "height_over_the_edge's_row_A": 0.26, "most_displaced_atom_of_the_slab": "Re, by 0.16 Å", "adatom's_Bader_charge_e": 0.12, "adatom's_Hirshfeld_moment_muB": 0.0, "change_in_the_work_function_eV": 0.02, "atoms_around_the_adatom_A": "Sn 0.00 0.00 0.00; Re -1.42 -2.34 -0.81; Re 1.42 -2.34 -0.81; Re 0.00 -1.03 -2.68; Re -1.41 1.34 -2.13; Re 1.41 1.34 -2.13; Re 2.76 -1.02 -2.54; Re -2.76 -1.02 -2.54; Re 0.00 3.65 -1.67"}, "saddle along the step's foot": {"energy_over_the_terrace_site_eV": -0.317, "nearest_neighbours_A": "1 Re at 2.67, 1 Re at 2.68, 2 Re at 3.09", "distance_beyond_the_edge's_row_A": 2.51, "height_over_the_edge's_row_A": 0.34, "most_displaced_atom_of_the_slab": "Re, by 0.20 Å", "adatom's_Bader_charge_e": 0.28, "adatom's_Hirshfeld_moment_muB": 0.0, "change_in_the_work_function_eV": 0.0, "adatom's_rough_share_of_the_motion_along_the_path": 0.9, "atoms_around_the_adatom_A": "Sn 0.00 0.00 0.00; Re 0.00 -2.54 -0.82; Re 0.00 1.46 -2.24; Re -1.36 -0.97 -2.60; Re 1.37 -0.97 -2.60; Re -2.73 -2.38 -0.90; Re 2.73 -2.38 -0.90; Re -2.75 1.38 -2.28; Re 2.76 1.38 -2.28"}}, "clean_surface": {"work_function_eV": {"r²SCAN+rVV10": 4.77, "PBEsol": 4.76, "RPBE": 4.51}}, "free_atom": {"moment_muB": {"r²SCAN+rVV10": 2.0, "PBEsol": 2.0, "RPBE": 2.0}, "has_fractional_occupations_in": ["PBEsol"]}, "run_times": ["r²SCAN+rVV10 relaxation of a bulk metal in the DFT code (2 atoms): 15 s on 8 vCPUs (AMD EPYC).", "r²SCAN+rVV10 relaxation of a clean slab (108 atoms): 2,513 s on 16 vCPUs (AMD EPYC 9755).", "search for sites and paths on the learned potential PET-MAD-S v1.6.0 (109 atoms): 392 s on 8 vCPUs (Intel Xeon).", "r²SCAN+rVV10 single points that steer the search in the DFT code, 5 runs (109 atoms): 12 to 37 s each on one H100.", "search for sites and paths on the learned potential PET-MAD-S v1.6.0, corrected to the DFT points so far, 3 runs (109 atoms): 252 to 625 s each on 8 vCPUs (AMD EPYC, Intel Xeon).", "r²SCAN+rVV10 points that settle a minimum, and its search for lower states, in the DFT code, 3 runs (109 atoms): 59 to 91 s each on one H100.", "r²SCAN+rVV10 points that settle a saddle, and its search for lower states, in the DFT code, 3 runs (109 atoms): 72 to 84 s each on one H100.", "r²SCAN+rVV10 single point of a clean slab, with the search for lower states, in the DFT code (108 atoms): 2,092 s on 16 vCPUs (AMD EPYC 9755).", "r²SCAN+rVV10 states of a free atom in the DFT code (1 atoms): 148 s on 8 vCPUs (AMD EPYC).", "r²SCAN+rVV10 single points for the adatom's vibrations in the DFT code, 6 runs (109 atoms): 29 to 50 s each on one H100.", "PBEsol relaxation of a bulk metal in the DFT code (2 atoms): 9 s on 8 vCPUs (AMD EPYC).", "PBEsol relaxation of a clean slab, 2 runs (108 atoms): 116 to 790 s each on 16 vCPUs (AMD EPYC, AMD EPYC 9755).", "PBEsol single point of a clean slab, with the search for lower states, in the DFT code (108 atoms): 512 s on 16 vCPUs (AMD EPYC).", "PBEsol states of a free atom in the DFT code (1 atoms): 70 s on 8 vCPUs (AMD EPYC).", "PBEsol points that settle a minimum, and its search for lower states, in the DFT code, 3 runs (109 atoms): 34 to 66 s each on one H100.", "PBEsol points that settle a saddle, and its search for lower states, in the DFT code, 3 runs (109 atoms): 38 to 44 s each on one H100.", "RPBE relaxation of a bulk metal in the DFT code (2 atoms): 8 s on 8 vCPUs (AMD EPYC).", "RPBE relaxation of a clean slab, 2 runs (108 atoms): 121 to 845 s each on 16 vCPUs (AMD EPYC, AMD EPYC 9755).", "RPBE single point of a clean slab, with the search for lower states, in the DFT code (108 atoms): 647 s on 16 vCPUs (AMD EPYC).", "RPBE states of a free atom in the DFT code (1 atoms): 39 s on 8 vCPUs (AMD EPYC).", "RPBE points that settle a minimum, and its search for lower states, in the DFT code, 3 runs (109 atoms): 36 to 57 s each on one H100.", "RPBE points that settle a saddle, and its search for lower states, in the DFT code, 3 runs (109 atoms): 46 to 74 s each on one H100."]}